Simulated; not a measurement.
{"formula": "CsMo6Te7", "space_group": "R-3", "property": "relaxed structure and formation energy", "method": {"name": "r²SCAN+rVV10", "program": "dft"}, "notes": ["A learned potential took the relaxation's first steps, and DFT finished it. No distortion of lower symmetry was looked for, except any that an order of spins or orbitals brings, so the crystal may be unstable against one.", "The values with spin–orbit coupling rest on a further run, with no atom moved. All the others leave it out.", "The hull is built from a list of measured and predicted phases of these elements, in the same method. Most of those were relaxed by a learned potential and then loosely by DFT, which in a few left the potential's cell as it was.", "In our tests the cohesive energies of 22 transition metals missed by 0.4 eV per atom on average, and a compound carries its elements' errors in proportion.", "The states at the Fermi level are averaged over about 0.1 eV.", "A label such as Mo1 counts that element's sites, in the structure's order.", "The formation energy is relative to bcc Cs, bcc Mo and trigonal Te.", "Our list of phases has no other structure of this formula, so none was compared."], "values": {"formation_energy_eV_per_atom": -0.455, "energy_above_hull_meV_per_atom": 1, "cohesive_energy_eV_per_atom": 4.33, "band_gap_eV": 0.0, "states_at_fermi_level_per_eV_per_atom": 0.31, "unenhanced_sommerfeld_coefficient_mJ_per_K2_per_mol_of_atoms": 0.74, "density_g_per_cm3": 6.8, "volume_Å3_per_atom": 27.94, "magnetic_order": "none", "formation_energy_with_spin_orbit_eV_per_atom": -0.449, "band_gap_with_spin_orbit_eV": 0.0, "states_at_fermi_level_with_spin_orbit_per_eV_per_atom": 0.29, "dimensions_of_bonding": 3, "is_polar": false, "nearest_neighbours_Å": {"Mo–Mo": 2.62, "Mo–Te": 2.72, "Cs–Te": 3.78}, "neighbours": {"Cs": "10 Te at 3.78 to 4.08 Å", "Mo1": "6 Mo at 2.66 to 2.80 Å and 4 Te (2 at 2.78, 1 at 2.81 and 1 at 2.87 Å)", "Mo2": "4 Mo (2 at 2.62, 1 at 2.75 and 1 at 2.80 Å) and 5 Te at 2.72 to 2.88 Å", "Te1": "3 Mo at 2.72 Å and 1 Cs at 3.92 Å", "Te2": "4 Mo at 2.78 to 2.88 Å and 1 Cs at 3.93 Å", "Te3": "4 Mo at 2.78 to 2.87 Å and 2 Cs at 3.78 and 4.08 Å"}, "lowest_mixture_of_other_formulas": [{"formula": "Cs2Mo9Te10", "space_group": "R-3", "share_of_atoms": 0.75, "formation_energy_eV_per_atom": -0.51, "structure_is_from": "the Materials Project"}, {"formula": "Mo3Te4", "space_group": "R-3", "share_of_atoms": 0.25, "formation_energy_eV_per_atom": -0.291, "structure_is_from": "the Materials Project"}], "energy_above_that_mixture_meV_per_atom": 1}, "structure": {"cell": {"a": 10.318, "c": 25.456}, "sites": [["Cs", "6c", 0, 0, 0.1216], ["Mo", "18f", 0.012, 0.1547, 0.5442], ["Mo", "18f", 0.0173, 0.1543, 0.3646], ["Te", "6c", 0, 0, 0.2757], ["Te", "18f", 0.0016, 0.3698, 0.2967], ["Te", "18f", 0.0073, 0.3695, 0.1199]], "relaxed_in": "r²SCAN+rVV10", "before_relaxation": {"source": "a calculated one from the Materials Project", "space_group": "R-3", "cell": {"a": 10.488, "c": 25.547}, "sites": [["Cs", "6c", 0, 0, 0.1201], ["Mo", "18f", 0.0107, 0.1521, 0.5442], ["Mo", "18f", 0.0158, 0.1514, 0.3646], ["Te", "6c", 0, 0, 0.2759], ["Te", "18f", 0.0073, 0.3719, 0.297], ["Te", "18f", 0.0133, 0.3728, 0.1196]]}}, "notes_on_the_results": {"notes": ["Through its 4 Te, Mo1 shares edges with 4 Mo, and corners with 4 Mo (Mo–Te–Mo 57 to 130°). Through its 5 Te, Mo2 shares edges with 5 Mo, and corners with 4 Mo (Mo–Te–Mo 107 to 130°). That count leaves out Cs.", "The relaxed crystal is itself among the listed phases, one from the Materials Project, and the Materials Project or the COD lists a sample in its space group.", "No lower state came from starting with parallel or opposed spins.", "Its Fermi level lies about 0.3 eV below a gap of about 0.9 eV, with 4 holes between them for every 28 atoms."], "on_the_method": {"known_error": "On compounds with a large volume per atom in our tests, it missed measured formation enthalpies by 0.06 eV per atom and volumes by 1.7% on average. Its competing phases and elements may have used any of our builds. Put on one zero, their energies agreed within 0.13 meV per atom in nine of ten, but about one magnetic run in fifty ended in another state."}}, "run_times": {"relaxation_and_ground_state": ["The learned potential PET-MAD, first guess at the structure, which DFT may not use (28 atoms): 15 s on 4 vCPUs (AMD EPYC).", "r²SCAN+rVV10 single point, 5 runs (28 atoms): from 37 s (16 k-points, spin-polarised) to 5.8 min (50 k-points, spin-polarised, light settings) on 4 vCPUs, summing to 8.9 min.", "r²SCAN+rVV10 single point, 6 runs: from 19 s to 57 s (both of those: 28 atoms, 50 k-points, spin-polarised, light settings) on 16 vCPUs (AMD EPYC), summing to 3.6 min.", "r²SCAN+rVV10 relaxation (28 atoms, 4×4×4 k-mesh, 7 steps): 26 s on 16 vCPUs (AMD EPYC).", "r²SCAN+rVV10 single point with band energies (28 atoms, 4×4×4 k-mesh, bands at 70 k-points): 4 s on one H100 GPU.", "r²SCAN+rVV10 single point with density of states (28 atoms, 3×3×3 k-mesh, 6×6×6 k-mesh for the density of states): 4 s on one H100 GPU.", "r²SCAN+rVV10+SOC single point with density of states (28 atoms, 3×3×3 k-mesh, 6×6×6 k-mesh for the density of states): 49 s on 16 vCPUs (AMD EPYC).", "Together these used 1.9 vCPU-hours and 8 s of an H100."]}}